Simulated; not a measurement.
{"formula": "CoSc2SnO6", "space_group": "R3", "property": "electric field gradients and quadrupole couplings", "method": {"name": "r²SCAN+U (U = 2.3 eV on Co)", "program": "dft", "known_error": "In our tests on 74 crystals, none a known magnet or with a U, 83 quadrupole couplings lay typically 10% from the measured ones, but small ones can be far off, and in four salts with nearly degenerate d orbitals Fe's Mössbauer splittings were mostly 1.6 to 3 times too large."}, "notes": ["The gradients are for atoms at rest. Vzz is the tensor's principal value of largest size. A coupling is the size of eQVzz/h, for the isotope's tabulated quadrupole moment Q (Stone, IAEA, INDC(NDS)-0833, 2021). A site's number counts its element's sites in the structure's order.", "Spin–orbit coupling is left out, which can move the gradients at and beside Sn. In our tests it moved some heavy elements' by next to nothing, and Bi's in Bi₂Se₃ by over half.", "The gradients are those of the magnetic state, whose order, uneven filling of the orbitals or slight distortion can give a site a gradient or an asymmetry that the structure's symmetry forbids. Where it makes a site's atoms differ, the largest is given. An NQR line leaves out the hyperfine field of that order, which would split it.", "The remaining notes are on the crystal's structure and ground state.", "In our tests on oxides, the gap in r²SCAN with a U missed measured ones by 0.5 eV on average, and was about as often too wide as too narrow.", "r²SCAN+U can choose the wrong magnetic order, or give one to a crystal that really has none."], "caution": "The crystal's structure or ground state is in some doubt; see the notes after the results.", "values": {"sites": {"Co": {"Vzz_1e21_V_per_m2": 8.85, "asymmetry": 0.0, "isotope": "59Co", "quadrupole_coupling_size_MHz": 89.8, "highest_NQR_line_MHz": 19.3}, "Sc1": {"Vzz_1e21_V_per_m2": 2.39, "asymmetry": 0.0, "Vzz_axis": "along c", "isotope": "45Sc", "quadrupole_coupling_size_MHz": 12.7, "highest_NQR_line_MHz": 2.72}, "Sc2": {"Vzz_1e21_V_per_m2": 1.59, "asymmetry": 0.0, "Vzz_axis": "along c", "isotope": "45Sc", "quadrupole_coupling_size_MHz": 8.48, "highest_NQR_line_MHz": 1.82}, "Sn": {"Vzz_1e21_V_per_m2": 2.73, "asymmetry": 0.0}, "O1": {"Vzz_1e21_V_per_m2": 6.33, "asymmetry": 0.19, "isotope": "17O", "quadrupole_coupling_size_MHz": 3.92, "highest_NQR_line_MHz": 1.17}, "O2": {"Vzz_1e21_V_per_m2": 4.98, "asymmetry": 0.08, "isotope": "17O", "quadrupole_coupling_size_MHz": 3.08, "highest_NQR_line_MHz": 0.923}}}, "structure": {"cell": {"a": 5.306, "c": 14.249}, "sites": [["Co", "3a", 0, 0, 0], ["Sc", "3a", 0, 0, 0.2145], ["Sc", "3a", 0, 0, 0.7143], ["Sn", "3a", 0, 0, 0.5064], ["O", "9b", 0.0072, 0.3091, 0.1094], ["O", "9b", 0.0387, 0.6692, 0.274]], "relaxed_in": "r²SCAN+U (U = 2.3 eV on Co)", "starting_structure": "a calculated one from the Alexandria database"}, "ground_state": {"method": "r²SCAN+U", "program": "dft", "energy_above_hull_meV_per_atom": 44, "magnetic_order": "antiferromagnetic"}, "notes_on_the_results": {"notes": ["The remaining notes are on the crystal's structure and ground state.", "The electrons with a U may settle in several states, and this is the lowest that a search found in this cell."]}, "run_times": {"this_property": ["r²SCAN+U single point with electric field gradients (20 atoms, 196 k-points, spin-polarised): 27 s on 16 vCPUs (AMD EPYC)."]}}